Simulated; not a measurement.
{"what": "Modifying a surface, as before an etch: added O, on bare Ge(100), with buckled dimers (p(2×2))", "coverage": "16 O atoms in the cell, which is 12.5 per nm², or 2 for each (1×1) cell of the unreconstructed face", "series": "The coverage changes, through 1, 2, 4, 8, 12, 16 and 24 in the cell.", "method": "Plane-wave PAW DFT in our DFT code, with a smooth cutoff centred on 570 eV, a Γ-centred 3×3 mesh, a dipole correction, and Gaussian smearing of 0.02 eV, extrapolated to zero. Slabs and gases were relaxed in r²SCAN+rVV10. RPBE, rev-vdW-DF2 and HSE06 are single points on the r²SCAN+rVV10 structures and lattice, and of those only rev-vdW-DF2 has dispersion. The cell keeps the untreated lattice, so a modified layer can be strained. Energies have no zero-point, thermal or spin–orbit terms, and none is a barrier. Each slab's energy had a search for lower electronic states, spin-polarised ones included (a lighter one in HSE06). Each gas is the lowest of a few shapes, in each functional's own lowest spin, which needn't be the measured ground state.", "starting_surface": "Ge₅₆H₁₆, over 128.0 Å². The slab was cut from the bulk crystal, with 7 atomic layers and an H-capped back. The lowest 2 layers and their H are held. The p(2×2) buckling stands in for the real face's closely related c(4×2).", "search": "Basin hopping with short anneals, on the learned potentials PET-MAD-XS and PET-MAD-S (1.6), which have no spin, tried 17,095 structures, with the added atoms on the surface, in its bonds and beneath it. From the lowest, 400 more were tried on another learned potential. The lowest structures with other added elements were also tried here, first on a learned potential. The surface's own atoms could move, but none was added or lost. A structure didn't count if a molecule had come off, if two like added atoms had bonded, if one lay among the held atoms, or if it stood over 6 Å above the starting top. DFT calculated 20 of them and relaxed 17, with PET-MAD-S choosing the optimiser's steps. The lowest in this cell needn't be the real surface's form, nor one that it can reach.", "known_errors": "This kind's check against measurements passed for structures, and missed for energies and levels. In r²SCAN+rVV10, 25 bond lengths of adatoms on metals, Si and Ge were off by a mean 1.3% (0.03 Å), and the commonest site was right in all 30 layers, though for I on Ni(100) the lowest structure was a rebuilt one, and not the measured overlayer. It overbound H, O, Cl and I on metals by a mean 12% of the bond to the free atom (0.41 eV in 14 cases, against a mark of 8%), and by 28% in the four with a halogen. On those 14, rev-vdW-DF2 erred by 12% and RPBE by 5%. They take the lowest calculated coverage, which can be below the measured one. In r²SCAN+rVV10, eight changes of a work function, ionisation energy or electron affinity were off by a mean 38% (0.51 eV, against a mark of 25%), and 11 of 12 measured signs were right. The largest error was 87% (2.6 eV), for O on diamond, where the search found a rebuilt layer that the real surface needn't have. No binding energy was checked on a semiconductor. Against nine measured enthalpies of reactions among main-group gases, the bare electronic energies were off by a mean 2% (0.16 eV) in r²SCAN+rVV10, 8% in RPBE, 5% in rev-vdW-DF2 and 2% in HSE06. Against four of tungsten's fluorides, which also lack spin–orbit coupling, r²SCAN+rVV10 overbound by a mean 7% (0.9 eV). Removal energies haven't been checked against measurements, and aren't etch rates. They can jump by several eV between coverages, with how well the hole heals. Of about 1,600 whose remaining atoms another calculation also reached, a fifth were over 10% lower with the rest in its lowest known form. RPBE's removal energies can be far below the others'. In one test each on Si, TiN and HfO₂, relaxing the slabs in RPBE at its own volume raised them by 1, 5 and 19% (up to 0.65 eV), which closed under a fifth of that difference. A second search, twice as hard and from another seed, ended over 0.05 eV a cell above or below the first in 3 of 78 plain overlayers, and in 33 of 76 rebuilt layers. Those 33 differed by a median 3% of the mean reaction energy (0.04 eV), and four by over 10%. On the same structures and one k-point, VASP differed from our DFT code by a mean 0.7% in both 173 reaction energies (0.01 eV) and 100 removal energies (0.03 eV). Lower structures can still have been missed. A rebuilt layer's shift of levels depends on the structure that its search ended in, which all the methods share. In 76 such layers a second search moved it by a mean 22% (0.24 eV) in r²SCAN+rVV10, and by up to 2 eV, with a change of sign. It moved 78 plain overlayers' shifts by a mean 4%, and seven of those by 0.05 to 0.5 eV.", "lowest_structure_in_r²SCAN+rVV10": "Back bonds broken in the cell: 18. Added atoms that lie beneath a neighbour: 10. Atoms other than H, N, O, S and halogens that lie over 1.2 Å from the starting places that they best match: 6 Ge (up to 4.9 Å; 2 lifted by over 1.5 Å, and at most 3.7). New bonds among the surface's own atoms: 2 Ge–Ge.", "reaction_energies_eV (negative is downhill)": [{"reaction": "1/2 O₂(g) → O(surface)", "mean_from_the_starting_surface": {"r²SCAN+rVV10": -2.79, "RPBE": -2.32, "rev-vdW-DF2": -2.64, "HSE06": -2.63}, "methods_on_its_sign": "they agree", "mean_from_12_to_16_in_the_cell": {"r²SCAN+rVV10": -2.71, "RPBE": -2.16, "rev-vdW-DF2": -2.46, "HSE06": -2.61}}, {"reaction": "O(g) → O(surface)", "mean_from_the_starting_surface": {"r²SCAN+rVV10": -5.62, "RPBE": -5.21, "rev-vdW-DF2": -5.72, "HSE06": -5.34}, "methods_on_its_sign": "they agree"}, {"reaction": "H₂O(g) → O(surface) + H₂(g)", "mean_from_the_starting_surface": {"r²SCAN+rVV10": -0.3, "RPBE": 0.04, "rev-vdW-DF2": -0.22, "HSE06": -0.01}, "methods_on_its_sign": "they disagree, though the two with dispersion agree"}], "taking_off_an_atom": {"about": "The energy to take one atom of the surface into the gas, alone or with ligands from within 5 Å. PET-MAD-S ranked up to 12 unlike atoms that have enough within that reach, mostly with only their own and the nearest others, and DFT relaxed what the easiest of those left behind. That had no further search, so each value is an upper bound on its reaction's energy in this cell. A lone atom was taken from a modified site. Bonds and moves are net changes, since a like atom can drop into the hole. Only these products were tried.", "from_this_surface": [{"leaves_as": "Ge(g)", "its_unpaired_electrons_in_r²SCAN+rVV10": 2, "energy_eV": {"r²SCAN+rVV10": 5.34, "RPBE": 4.77, "rev-vdW-DF2": 5.35, "HSE06": 5.08}, "methods_on_the_sign": "they agree", "bonds_cut": {"Ge–O": 2}, "net_bonds_gained_by_the_rest": {"Ge–O": 2}, "atoms_tried": 4, "largest_move_of_the_rest_Å": 1.63}, {"leaves_as": "GeO(g)", "its_unpaired_electrons_in_r²SCAN+rVV10": 0, "energy_eV": {"r²SCAN+rVV10": 2.81, "RPBE": 1.73, "rev-vdW-DF2": 2.37, "HSE06": 2.49}, "methods_on_the_sign": "they agree", "bonds_cut": {"Ge–O": 2}, "net_bonds_gained_by_the_rest": {"Ge–O": 1}, "its_ligands": "It had 1 of its 1 ligand already.", "atoms_tried": 4, "largest_move_of_the_rest_Å": 1.43}], "from_the_starting_surface": [{"leaves_as": "Ge(g)", "its_unpaired_electrons_in_r²SCAN+rVV10": 2, "energy_eV": {"r²SCAN+rVV10": 5.17, "RPBE": 4.04, "rev-vdW-DF2": 4.58, "HSE06": 4.93}, "methods_on_the_sign": "they agree", "bonds_cut": {"Ge–Ge": 3}, "atoms_tried": 4, "largest_move_of_the_rest_Å": 0.74}]}, "the_modified_layer": {"about": "All in r²SCAN+rVV10, as means over each group. For the surface's own atoms, two numbers are the values before and after the modification. Bonds are judged by distance. A back bond joins two of the starting surface's atoms, other than H and terminal groups, and counts as broken once it's 25% longer or another atom has gone into it. ICOHP (more negative for a stronger covalent bond, and not a bond energy) and the bond order ICOBI come from our DFT code's own, still provisional projection, and compare only between bonds of the same elements. Bader's charges are left out where their basins are in doubt. Löwdin's depend on the projection, and show only trends.", "added_atoms": [{"atoms": "10 O, bonded to 2 Ge, with at least one of those over 0.6 Å above it", "height_over_those_Å": -0.04, "Bader_charge_e": -1.28, "Löwdin_charge_e": -0.74, "O–Ge": {"length_Å": 1.783, "range_Å": [1.74, 1.82], "ICOHP_eV": -7.31, "ICOBI": 0.82}}, {"atoms": "6 O, bonded to 2 Ge", "height_over_those_Å": 0.59, "Bader_charge_e": -1.27, "Löwdin_charge_e": -0.73, "O–Ge": {"length_Å": 1.775, "range_Å": [1.74, 1.81], "ICOHP_eV": -7.44, "ICOBI": 0.77}}], "lowest_and_highest_added_atom_over_the_starting_top_Å": [-1.09, 1.93], "mean_distance_to_the_nearest_like_added_atom_Å": {"O": 2.74}, "the_surface's_atoms": [{"atoms": "2 Ge, bonded to 1 O of the added atoms", "rise_Å": -0.08, "Bader_charge_e": [-0.06, 0.77], "change_of_Löwdin_charge_e": 0.56, "back_bonds_an_atom": {"before": 4.0, "kept": 2.0, "broken": 2.0, "new": {"Ge": 1.0}}, "kept_back_bonds": {"to": "Ge", "length_Å": [2.487, 2.479], "ICOHP_eV": [-4.79, -5.02], "ICOBI": [0.826, 0.819]}}, {"atoms": "6 Ge, bonded to 2 O of the added atoms", "rise_Å": 0.19, "Bader_charge_e": [-0.01, 1.27], "change_of_Löwdin_charge_e": 0.92, "back_bonds_an_atom": {"before": 3.7, "kept": 1.3, "broken": 2.3}, "kept_back_bonds": {"to": "Ge", "length_Å": [2.488, 2.445], "ICOHP_eV": [-4.79, -5.32], "ICOBI": [0.826, 0.822]}}, {"atoms": "2 lifted Ge, bonded to 2 O of the added atoms", "rise_Å": 3.7, "Bader_charge_e": [0.03, 1.33], "change_of_Löwdin_charge_e": 0.69, "back_bonds_an_atom": {"before": 3.0, "kept": 0.0, "broken": 3.0}}, {"atoms": "2 Ge, bonded to 3 O of the added atoms", "rise_Å": 0.77, "Bader_charge_e": [0.03, 1.82], "change_of_Löwdin_charge_e": 1.04, "back_bonds_an_atom": {"before": 3.0, "kept": 1.0, "broken": 2.0}, "kept_back_bonds": {"to": "Ge", "length_Å": [2.44, 2.42], "ICOHP_eV": [-5.38, -5.64], "ICOBI": [0.933, 0.834]}}, {"atoms": "2 Ge, bonded to 4 O of the added atoms", "rise_Å": 0.2, "Bader_charge_e": [0.1, 2.5], "change_of_Löwdin_charge_e": 1.68, "back_bonds_an_atom": {"before": 3.0, "kept": 0.0, "broken": 3.0}}], "broken_back_bonds_in_the_cell": 18}, "levels_eV": {"about": "The edges are the highest filled and lowest empty levels on the mesh, from the vacuum over the top face. The whole slab's are often states of its untreated back. They are a thin slab's, which may be surface states, and aren't the bulk's ionisation energy or electron affinity.", "edges": {"r²SCAN+rVV10": {"before": {"whole_slab": [-4.97, -4.65]}, "after": {"whole_slab": [-5.15, -3.77]}}, "HSE06": {"before": {"whole_slab": [-5.07, -4.41]}, "after": {"whole_slab": [-5.33, -3.54]}}}, "rise_of_the_vacuum_level_over_the_held_atoms'_potential": {"r²SCAN+rVV10": 0.16, "RPBE": 0.16, "rev-vdW-DF2": 0.16, "HSE06": 0.23}}, "other_structures": {"others_that_r²SCAN+rVV10_relaxed_to_within_0.01_to_0.2_eV_a_cell": 4, "some_with_other_sites_or_bonds (which needn't be the next lowest)": [{"r²SCAN+rVV10_energy_above_this_one_eV_a_cell": 0.09, "added_atoms": "8 O bonded to 3 Ge, with at least one of those over 0.6 Å above it; 6 O bonded to 2 Ge; 2 O bonded to 2 Ge, with at least one of those over 0.6 Å above it. Broken bonds of the surface's own: 20."}]}, "structure": {"about": "Relaxed in r²SCAN+rVV10, in Cartesian Å, and without its 48 deepest atoms.", "cell": [[11.313, 0.0, 0.0], [0.0, 11.313, 0.0], [0.0, 0.0, 29.0]], "added": ["O 7.83 3.50 13.61", "O 2.17 9.16 13.61", "O 1.52 0.54 13.29", "O 7.18 6.20 13.29", "O 3.48 4.18 11.69", "O 9.14 9.83 11.69", "O 4.88 6.50 11.57", "O 10.54 0.84 11.57", "O 9.55 3.90 11.45", "O 3.90 9.56 11.45", "O 2.02 7.38 11.38", "O 7.68 1.72 11.38", "O 1.11 10.11 11.09", "O 6.77 4.45 11.09", "O 0.05 5.66 10.58", "O 5.70 11.31 10.58"], "others": ["Ge 2.03 10.69 14.54", "Ge 7.69 5.03 14.54", "Ge 9.25 0.07 12.61", "Ge 3.59 5.73 12.61", "Ge 7.94 3.40 11.87", "Ge 2.29 9.05 11.87", "Ge 0.94 0.53 11.61", "Ge 6.60 6.18 11.61", "Ge 3.59 3.72 9.98", "Ge 9.25 9.37 9.98", "Ge 10.18 4.51 9.90", "Ge 4.53 10.16 9.90", "Ge 6.84 1.15 9.87", "Ge 1.19 6.81 9.87", "Ge 1.92 1.86 9.84", "Ge 7.57 7.52 9.84", "Ge 5.57 2.87 8.70", "Ge 11.22 8.53 8.70", "Ge 0.06 2.82 8.59", "Ge 5.72 8.47 8.59", "Ge 8.45 11.21 8.55", "Ge 2.79 5.55 8.55", "Ge 2.89 0.07 8.53", "Ge 8.55 5.73 8.53"]}, "run_times": ["r²SCAN+rVV10 relaxation of the starting surface in our DFT code, with other functionals' single points (72 atoms): 644 s on 16 vCPUs (AMD EPYC).", "r²SCAN+rVV10 relaxations of a gas in our DFT code, with other functionals' single points, 6 runs (1 to 3 atoms): 29 to 800 s each on 8 vCPUs (AMD EPYC).", "relaxations with the treatment undone, on the learned potential PET-MAD-S (1.6): 29 s on 16 vCPUs (AMD EPYC).", "r²SCAN+rVV10 relaxations of the surfaces that products leave behind, in our DFT code, with other functionals' single points (71 atoms): 2,861 s on 16 vCPUs (AMD EPYC).", "HSE06 single points in our DFT code, from r²SCAN+rVV10's states, 2 runs (71 to 88 atoms): 132 s each on one H200.", "basin hopping on the learned potentials PET-MAD-XS and PET-MAD-S (1.6), 2 runs (88 atoms): 1,713 to 2,025 s each on 16 vCPUs (AMD EPYC, Intel Xeon).", "random changes to structures, with no calculation, 2 runs: 6 to 7 s each on 4 vCPUs (AMD EPYC).", "relaxations with a learned potential, and not DFT, 7 runs (88 atoms): 1 to 21 s each on one shared H100.", "r²SCAN+rVV10 relaxations of a coverage's candidates in our DFT code, with other functionals' single points (88 atoms): 5,016 s on 16 vCPUs (AMD EPYC).", "r²SCAN+rVV10 relaxations of the surfaces that products leave behind, in our DFT code, with other functionals' single points (86 atoms): 1,858 s on 32 vCPUs (AMD EPYC)."]}